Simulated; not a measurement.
{"formula": "RuCu2Al3", "space_group": "P4/mmm", "property": "Mössbauer parameters", "of": {"nucleus": "99Ru"}, "method": {"name": "r²SCAN", "program": "dft", "known_error": "In our tests its isomer shifts missed 11 measured ones by 0.06 mm/s on average, of a range of 1.9."}, "notes": ["The parameters are for atoms at rest. Velocities are for the γ ray of 89.4 keV. The coupling is eQVzz, for the excited level's tabulated quadrupole moment Q of +231 mb (Stone, IAEA, INDC(NDS)-0833, 2021).", "The isomer shift is against Ru metal, from the density at the nucleus by a straight line that is fitted to the measured shifts of 11 sites. Four of those are complex ions, which we calculated in salts of our own choice. We haven't compared this nucleus's calculated couplings with measured ones."], "structure": {"cell": {"a": 3.014, "c": 8.641}, "sites": [["Ru", "1a", 0, 0, 0], ["Cu", "2g", 0, 0, 0.3332], ["Al", "1d", 0.5, 0.5, 0.5], ["Al", "2h", 0.5, 0.5, 0.16]], "relaxed_in": "r²SCAN", "starting_structure": "a calculated one from the Alexandria database"}, "values": {"sites": {"Ru": {"isomer_shift_mm_per_s": -0.41, "quadrupole_coupling_mm_per_s": 0.36, "Vzz_1e21_V_per_m2": 4.62, "asymmetry": 0, "Vzz_axis": "along c"}}}, "ground_state": {"method": "r²SCAN", "program": "dft", "energy_above_hull_meV_per_atom": 37, "magnetic_order": "none"}, "notes_on_the_results": {"notes": ["By Löwdin's projections, Ru's d orbitals hold 7.73 electrons, and dxy + dx²−y² − (dxz + dyz)/2 − dz² is −0.07, with z along the axis of Vzz. These counts move charge from anions to cations, so they compare only between sites with like neighbours, and to about 0.03 electron. A positive imbalance makes Vzz more positive, but uneven p orbitals, which aren't counted, often outweigh it."]}, "run_times": {"this_property": ["r²SCAN single point with electric field gradients (6 atoms, 5,054 k-points): 8 s on 16 vCPUs (AMD EPYC).", "r²SCAN single point with electric field gradients (6 atoms, 2,250 k-points): 13 s on 4 vCPUs (AMD EPYC).", "r²SCAN single point (6 atoms, 1,024 k-points): 10 s on 4 vCPUs (AMD EPYC).", "Together these used 3.7 vCPU-minutes."]}}